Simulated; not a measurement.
{"formula": "GaAlP2", "space_group": "P-4m2", "property": "lattice thermal conductivity", "of": {"temperature_K": 300}, "method": {"name": "the phonons' Boltzmann equation with three-phonon, four-phonon and isotope scattering, and wave-like tunnelling between branches, on forces from r²SCAN", "program": "The DFT code, phono3py 4.13 and FourPhonon 1.3, with our own scripts for the force constants", "known_error": "In our test of r²SCAN near 300 K on 44 crystals that are bonded in three dimensions, it lay typically 13% above single crystals' measured values and 50% above polycrystals', and one in ten was off by a factor of 2."}, "notes": ["Ga and Al are ordered here on sites with like surroundings, over which a real sample may mix them at random. The conductivity is the ordered model's. Scattering by disorder is left out, so the disordered alloy's may be several times lower, above all where it mixes unlike masses.", "The conductivity is a mean over directions, for the perfect lattice as it is at 0 K, whether or not that survives to this temperature.", "The force constants were fitted to the forces in 128 randomly displaced supercells, with Born charges found by perturbation theory with r²SCAN.", "The strongest bonds set the cubic forces' share, which says little of a loosely held atom.", "The carriers' medians are weighted by the heat that each mode carries, and that of the free path needn't be the product of the other two. These medians follow whichever modes still carry the heat, so more scattering can raise them.", "Branches are counted from the lowest at each wavevector.", "The phonons' mesh has 3,757 wavevectors, and a listed mode's share of the heat is that of all its equivalent wavevectors together. The modes nearest Γ also stand for the longer waves that the mesh misses, so their shares, and those of the lowest frequencies, depend on the mesh.", "The grains' walls are taken to scatter every phonon.", "Wavevectors q are in the reciprocal axes of the conventional cell.", "The remaining notes are on the crystal's structure and ground state.", "The gap in r²SCAN is typically 20 to 30% too narrow, by our tests."], "values": {"conductivity_W_per_m_K": 53, "conductivity_by_axis_W_per_m_K": {"a": 57, "b": 57, "c": 43}, "isotopically_pure_conductivity_W_per_m_K": 54, "conductivity_in_100_nm_grains_W_per_m_K": 18, "lattice_thermal_diffusivity_mm2_per_s": 31, "isochoric_heat_capacity_MJ_per_m3_K": 1.72, "heat_carriers": {"median_free_path_nm": 330, "median_speed_km_per_s": 3.5, "median_lifetime_ps": 91, "percent_of_heat_capacity_that_carries_half_the_heat": 0.93}, "frequency_below_which_heat_is_carried_cm-1": {"50%": 62, "90%": 165}, "percent_of_heat_by_frequency_cm-1": {"0 to 20": 4, "20 to 40": 20, "40 to 60": 23, "60 to 80": 11, "80 to 100": 12, "100 to 120": 8, "120 to 140": 7, "140 to 160": 5, "160 to 180": 4, "180 to 200": 3, "over 200": 4}, "percent_of_heat_by_branch": {"1": 35, "2": 26, "3": 22, "4": 9, "5": 6, "6": 1, "7 to 12": 1}, "modes_that_carry_the_most_heat": [{"branch": 1, "at": "q = (1/17, 0, 0)", "equivalent_wavevectors": 4, "frequency_cm-1": 17, "speed_km_per_s": 3.3, "lifetime_ps": 1700, "percent_of_heat": 3.8}, {"branch": 3, "at": "q = (1/17, 0, 0)", "equivalent_wavevectors": 4, "frequency_cm-1": 37, "speed_km_per_s": 7.0, "lifetime_ps": 350, "percent_of_heat": 3.4}, {"branch": 3, "at": "q = (1/17, 0, 1/13)", "equivalent_wavevectors": 8, "frequency_cm-1": 52, "speed_km_per_s": 7.3, "lifetime_ps": 160, "percent_of_heat": 2.8}, {"branch": 1, "at": "q = (1/17, 0, 1/13)", "equivalent_wavevectors": 8, "frequency_cm-1": 25, "speed_km_per_s": 3.5, "lifetime_ps": 650, "percent_of_heat": 2.7}, {"branch": 3, "at": "q = (1/17, 1/17, 0)", "equivalent_wavevectors": 4, "frequency_cm-1": 47, "speed_km_per_s": 6.3, "lifetime_ps": 350, "percent_of_heat": 2.4}, {"branch": 1, "at": "q = (1/17, 1/17, 1/13)", "equivalent_wavevectors": 8, "frequency_cm-1": 29, "speed_km_per_s": 3.8, "lifetime_ps": 470, "percent_of_heat": 2.0}, {"branch": 2, "at": "q = (1/17, 0, 1/13)", "equivalent_wavevectors": 8, "frequency_cm-1": 27, "speed_km_per_s": 3.9, "lifetime_ps": 400, "percent_of_heat": 2.0}, {"branch": 3, "at": "q = (0, 0, 1/13)", "equivalent_wavevectors": 2, "frequency_cm-1": 31, "speed_km_per_s": 6.5, "lifetime_ps": 490, "percent_of_heat": 1.9}], "heat_capacity_weighted_anharmonic_linewidth_percent_of_frequency": 0.44, "cubic_forces_at_classical_thermal_displacements_percent_of_harmonic": 15, "four_phonon_percent_of_heat_carrying_phonons_scattering": 6, "tunnelling_percent_of_conductivity": 0}, "structure": {"cell": {"a": 3.867, "c": 5.464}, "sites": [["Ga", "1a", 0, 0, 0], ["Al", "1c", 0.5, 0.5, 0.5], ["P", "2g", 0, 0.5, 0.2501]], "relaxed_in": "r²SCAN", "starting_structure": "a calculated one from the Materials Project"}, "ground_state": {"method": "r²SCAN", "program": "dft", "energy_above_hull_meV_per_atom": 4, "magnetic_order": "none"}, "notes_on_the_results": {"notes": ["The conductivity would be 7% higher without four-phonon scattering, and 3% lower in the relaxation-time approximation.", "Our own correction for the longest sound waves, which phono3py's mesh samples poorly, gives 11% of the conductivity.", "A separate calculation of its harmonic spectrum, by frozen waves, found no imaginary mode at its own wavevectors."]}, "run_times": {"this_property": ["Drawing of randomly displaced supercells: 1 s on 4 vCPUs (AMD EPYC).", "r²SCAN single point, 120 runs: from 4 s (16 atoms, 18 k-points) to 19 s (28 atoms, 15 k-points) on 4 vCPUs (AMD EPYC), summing to 19 min.", "r²SCAN single point, 12 runs: from 5 s (28 atoms, 18 k-points) to 10 s (32 atoms, 3×3×3 k-mesh) on 16 vCPUs (AMD EPYC), summing to 95 s.", "r²SCAN DFPT permittivity and Born charges with their ground state (4 atoms, 245 k-points, 700-point k-mesh for the density and further k-points of its own for the field's response): 22 s on 4 vCPUs (Intel Xeon 6975P-C).", "phono3py and FourPhonon, phonon Boltzmann transport with three-phonon scattering and randomly sampled four-phonon processes, after a fit of force constants to given forces (4 atoms, 3,757 three-phonon q-points): 2.1 min on 16 vCPUs (Intel Xeon).", "Together these used 2.3 vCPU-hours."]}}